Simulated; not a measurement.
{"formula": "K2Sn2S5", "space_group": "C2/c", "property": "relaxed structure and ground state", "method": {"name": "RPBE", "program": "dft", "in_general": "The crystal is relaxed with density functional theory in a plane-wave PAW code, using RPBE, a GGA functional, with spin. DFT starts from a learned potential's guess (PET-MAD or PET-OMat) where that lies near the starting structure, and from the starting structure too where the guess goes far. A few collinear magnetic orders are tried wherever a moment survives, and the relaxation keeps the starting symmetry unless such an order lowers it. All this is at 0 K, for perfectly ordered crystals, without zero-point energy, spin–orbit coupling, a Hubbard U or long-range dispersion forces."}, "values": {"volume_Å3_per_atom": 29.84, "density_g_per_cm3": 2.94, "formation_energy_eV_per_atom": -0.72, "band_gap_eV": 1.38, "least_direct_gap_eV": 1.58, "magnetic_order": "none"}, "structure": {"cell": {"a": 11.394, "b": 8.334, "c": 11.911, "beta": 108.23}, "sites": [["K", "8f", 0.2137, 0.1647, 0.3133], ["Sn", "8f", 0.0953, 0.3487, 0.9438], ["S", "4e", 0, 0.798, 0.25], ["S", "8f", 0.0105, 0.3678, 0.1113], ["S", "8f", 0.1941, 0.0607, 0.0321]], "relaxed_in": "RPBE", "starting_structure": "a calculated one from the Materials Project", "before_relaxation": {"space_group": "C2/c", "cell": {"a": 11.124, "b": 7.84, "c": 11.684, "beta": 108.38}, "sites": [["K", "8f", 0.2193, 0.165, 0.3168], ["Sn", "8f", 0.0939, 0.3439, 0.9422], ["S", "4e", 0, 0.8164, 0.25], ["S", "8f", 0.0191, 0.3687, 0.1175], ["S", "8f", 0.1964, 0.0512, 0.0379]]}}, "notes_on_the_results": {"notes": ["Relaxed K₂Sn₂S₅: space group C2/c, 18 atoms in the primitive cell, 29.84 Å³ per atom, 2.94 g/cm³", "Neighbours: K has 8 S at 3.24 to 3.88 Å [1 more S at 4.07 Å]. Sn has 5 S at 2.45 to 2.72 Å [SnS₅ trigonal bipyramid]. S1 has 2 Sn at 2.54 Å (122° apart) and 4 K (2 at 3.74 and 2 at 3.83 Å). S2 has 2 Sn at 2.48 and 2.64 Å (97° apart) and 3 K (1 at 3.24, 1 at 3.41 and 1 at 3.88 Å). S3 has 2 Sn at 2.45 and 2.72 Å (93° apart) and 3 K (1 at 3.28, 1 at 3.40 and 1 at 3.77 Å). The shortest Sn–Sn distance is 3.74 Å.", "Formation energy: −0.720 eV per atom, from bcc K (space group Im-3m), grey Sn (space group Fd-3m) and orthorhombic S₈ (space group Fddd).", "Magnetism: no moments survive from a start with parallel spins.", "Band gap (RPBE): 1.38 eV, indirect, from the zone-boundary point k = (1, 0, 0) to Γ. The least direct gap is 1.58 eV, at Γ. Here k is in the reciprocal axes of the conventional cell."]}, "run_times": {"this_calculation": ["RPBE single point, 2 runs (18 atoms): 14 s (24 k-points, spin-polarised) and 14 s (96 k-points) on 4 vCPUs (AMD EPYC).", "RPBE relaxation (18 atoms, 24 k-points, 7 steps): 15 s on 4 vCPUs (AMD EPYC).", "RPBE relaxation (18 atoms, 24 k-points, 2 steps): 4 s on 16 vCPUs (AMD EPYC).", "RPBE single point with band energies (18 atoms, 24 k-points, bands at 51 k-points): 7 s on 16 vCPUs (AMD EPYC).", "RPBE single point with band energies (18 atoms, 24 k-points, bands at 10 k-points): 10 s on 4 vCPUs (AMD EPYC).", "Together these used 6.5 vCPU-minutes."]}}